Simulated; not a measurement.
{"formula": "CsCd(NO2)3", "space_group": "R3", "property": "second-order optical susceptibility", "method": {"name": "r²SCAN perturbation theory to third order, for the electrons at low frequency with the ions held", "program": "The DFT code, with our own scripts for the figures over directions", "known_error": "In our tests on 17 crystals with gaps over 1.5 eV in r²SCAN, a main entry was typically 15% from the one measured with infrared light and at worst 3 times it, in NaNO₂, and small entries were far rougher."}, "notes": ["The response has local fields but no excitons, and keeps r²SCAN's own gap, which is about 2.8 eV on its k-mesh, though a mesh can miss the band edges.", "d is half of χ⁽²⁾, in Voigt's notation with x along a and z along c. Symmetry, and Kleinman's at low frequency, gives the entries that aren't listed, and all change sign in the inverted crystal.", "A powder's d is Kurtz and Perry's root mean square over orientations, which ignores phase matching. The largest d is a size, without its sign.", "Miller's ratio is the powder's d over the cube of the mean linear susceptibility.", "The remaining notes are on the crystal's structure and ground state.", "The gap in r²SCAN is typically 20 to 30% too narrow, by our tests."], "caution": "The crystal's structure or ground state is in some doubt; see the notes after the results.", "structure": {"cell": {"a": 7.731, "c": 9.396}, "sites": [["Cs", "3a", 0, 0, 0], ["Cd", "3a", 0, 0, 0.4632], ["N", "9b", 0.1776, 0.3869, 0.3056], ["O", "9b", 0.0098, 0.2348, 0.2854], ["O", "9b", 0.1042, 0.7253, 0.4077]], "relaxed_in": "r²SCAN", "starting_structure": "a measured one from the Crystallography Open Database"}, "values": {"powder_d_pm_per_V": 3.78, "largest_d_with_pump_and_harmonic_polarised_alike_pm_per_V": 6.23, "light_polarised_for_that_d": "along c", "d_pm_per_V": {"d33": -6.23, "d31": -2.02, "d11": 0.52, "d22": -0.38}, "refractive_indices_for_light_polarised": {"across c": 1.696, "along c": 1.689}, "miller_ratio_pm_per_V": 0.579}, "ground_state": {"method": "r²SCAN", "program": "dft", "energy_above_hull_meV_per_atom": 101, "magnetic_order": "none"}, "notes_on_the_results": {"notes": ["The remaining notes are on the crystal's structure and ground state.", "Learned potentials relaxed some other structures of this formula and put them higher, and DFT didn't calculate them, so one may still be lower."]}, "run_times": {"this_property": ["r²SCAN DFPT Raman tensors and χ⁽²⁾ with their ground state (11 atoms, 5×5×5 k-mesh, further k-points of its own for the field's response): 41 s on 16 vCPUs (Intel Xeon)."]}}